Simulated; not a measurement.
{"material": "amorphous SiO₂/largely crystalline HfO₂ with an oxide layer of Be, at 10.9×10¹⁴ cations/cm²", "family": "thinner and thicker dipole layers between amorphous silica and largely crystalline hafnia", "design": {"dopant": "Be", "codopant": null, "share": 50, "cations": 12}, "added_cations_1e14_per_cm2": {"Be": 10.88}, "method": "Learned potentials made this structure. NEP89 quenched the two films, and PET-MAD relaxed them, and then, with every mass set to 25 u, melted the middle of the stack at 5000 K, held it at 3200 K for 4.5 ps, cooled it to 1400 K in 9 ps and then to 100 K, and relaxed it. r²SCAN at 500 eV (PAW, Γ point, dipole correction) then relaxed it for up to 12 steps, towards 0.12 eV/Å. Atoms tagged 0 stayed where the potentials put them, and those tagged 2 moved as one body. The undoped stacks' and crystalline oxides' values were calculated beforehand in the DFT code, with the same PAW files. A threshold shift is the vacuum step of a blank, which is the same stack with a layer of HfO₂, less this stack's. The blank's layer has as many cations as this one. What HSE06 adds to the blank is taken from a blank with eight. No cell was tested for whether bonds still join the silica to the hafnia.", "check_against_measurements": "At this dose the method failed its check. With La, Al and Y, mean shifts from the blank were 0.37 V off, where predicting no shift gives 0.29, though the three came out in the measured order. From the stack with no layer, which wasn't the check's zero, they were 0.20 V off. The measured values were interpolated or scaled from other doses, and the other elements and quantities are unchecked at this one. No measured shift was compared for Be.", "limits": "There is no silicon channel, gate metal or fixed charge, and the layer was put at the interface by hand. The potentials have no explicit long-range electrostatics. PET-MAD's energies favour large dipoles more than r²SCAN's do, so it probably exaggerates differences between layers. The slab's free faces can set its gap. The melt's height is fixed by an assumed volume for each oxide, which the added thickness mostly repeats.", "note": "This is one small glass. Its step scatters from glass to glass by 0.6 to 1.2 V, depending on the layer, so only the mean of many is a prediction. A state's shares are as the DFT code divides it among the atoms, and another division would give other shares.", "zero_of_the_shifts": "The blank only adds HfO₂ to HfO₂, which should shift nothing, yet its vacuum step lies 0.41 ± 0.05 V from that of the stack with no layer, for an unknown cause. So the zero of these shifts is unsure by about that much, and those from the blank were mostly more negative than the measured ones. This layer's mean shift is negative from the blank and positive from the stack with no layer, so the calculation doesn't show which way it moves a threshold.", "threshold_shift_of_all_cells_V": {"mean": -0.054, "standard_error": 0.084, "cells": 128, "mean_from_the_stack_with_no_layer": 0.356}, "r2SCAN": {"vacuum_step_hafnia_less_silica_eV": -2.544, "slab_gap_eV": 3.344, "highest_filled_state_shares": {"Si": 0.03, "O": 0.93, "Hf": 0.0, "Be": 0.03}, "lowest_empty_state_shares": {"Si": 0.0, "O": 0.4, "Hf": 0.6, "Be": 0.0}, "threshold_shift_V": 0.631, "largest_force_left_eV_per_angstrom": 0.107, "dopants": {"Be": {"effective_coordination_number": 3.09, "oxygen_bond_angstrom": 1.577, "share_of_its_oxygens_on_Si": 0.53, "share_of_its_oxygens_on_Hf": 0.53}}, "Si_O_Si_bridges": 38, "oxygens_on_one_Si": 20, "O_O_bonds": 0}, "structure_from_the_learned_potentials": {"cell_angstrom": [10.5, 10.5, 28.0], "elements": "Si O Si O O O O O O Si O O O O Si Si O Si O Si O O O O Si O Si Si O O Si O O Si Si Si O O O Si O Si O O O Si Si Si Si O O O O O O O O O O O Si Si O O Si O O Si O O O O O O O Hf Hf O O Hf O O O Hf O O Hf O Hf O O Hf O Hf O O Hf Hf O O Hf O O Hf O O O O Hf Hf Hf O O O O O Hf O Hf O O O O O O O O Hf Hf O O O Hf Hf Hf O O O O O O Hf Hf O O O O O Be O O O Be Be O O Be Be Be Be Be Be Be Be O O Be O", "tags": "000101000011010100011110011110011111011001010010000110010001110111100011112121111121212121212111112212112121222211122122222112111221221212221222111111111111111111111111", "positions_angstrom": [[9.522, 5.212, 6.394], [1.116, 10.161, 7.605], [8.882, 2.516, 6.387], [10.13, 9.55, 9.792], [2.77, 6.05, 5.562], [8.301, 2.499, 12.214], [8.828, 3.955, 5.61], [6.67, 3.954, 8.96], [2.35, 8.626, 5.68], [1.227, 9.735, 6.015], [10.345, 9.392, 14.091], [6.303, 6.94, 14.228], [7.623, 1.512, 6.12], [4.384, 8.101, 10.181], [9.323, 7.994, 6.334], [3.174, 4.481, 9.16], [2.025, 3.406, 5.299], [4.542, 7.228, 8.845], [2.175, 1.933, 7.35], [2.29, 0.725, 11.547], [8.386, 8.01, 12.912], [0.501, 1.812, 9.179], [1.307, 1.969, 11.982], [5.944, 7.46, 8.026], [6.15, 8.318, 6.646], [3.73, 1.193, 12.281], [9.394, 8.108, 14.15], [9.792, 7.946, 9.442], [2.499, 0.507, 9.922], [8.635, 5.38, 7.762], [1.447, 2.0, 5.893], [7.869, 5.37, 12.749], [6.09, 2.183, 10.784], [7.234, 6.849, 12.834], [7.268, 1.47, 11.617], [1.052, 2.97, 13.253], [1.71, 0.561, 5.172], [4.112, 3.17, 9.486], [3.181, 3.88, 16.829], [3.375, 7.465, 6.13], [9.518, 6.581, 5.552], [6.141, 1.6, 14.308], [7.717, 8.217, 6.226], [4.158, 5.734, 9.462], [3.365, 7.484, 7.755], [2.111, 4.739, 6.275], [1.513, 9.354, 13.912], [8.258, 4.146, 8.737], [6.875, 0.624, 7.286], [3.033, 4.495, 7.571], [9.944, 7.774, 7.84], [2.046, 10.264, 15.15], [0.137, 4.205, 12.755], [5.924, 9.937, 6.738], [8.842, 2.826, 7.985], [7.903, 0.283, 10.763], [4.935, 7.755, 5.675], [0.576, 4.932, 6.774], [10.242, 9.147, 5.646], [0.039, 6.784, 10.208], [8.518, 9.876, 9.603], [5.662, 2.712, 9.337], [5.98, 1.523, 8.279], [8.172, 8.266, 9.678], [4.806, 7.764, 11.742], [9.572, 4.219, 9.84], [6.35, 7.224, 11.565], [1.67, 0.915, 8.502], [10.326, 1.927, 6.015], [8.086, 10.448, 8.132], [1.612, 4.394, 9.794], [4.143, 6.609, 12.661], [8.699, 8.888, 18.337], [8.742, 4.939, 15.384], [1.465, 4.741, 22.824], [1.91, 10.44, 17.101], [8.47, 6.186, 21.294], [0.04, 2.42, 14.435], [6.778, 6.222, 16.996], [10.143, 7.603, 18.672], [1.714, 5.325, 15.239], [1.215, 8.72, 18.067], [6.713, 2.35, 20.818], [10.131, 2.206, 18.608], [1.459, 2.297, 22.761], [6.422, 9.688, 18.714], [3.214, 3.593, 22.4], [9.174, 2.838, 16.774], [6.715, 3.6, 22.404], [1.544, 1.138, 19.106], [4.968, 9.991, 22.82], [3.201, 2.524, 18.571], [10.212, 7.593, 20.803], [3.113, 7.71, 18.721], [8.544, 0.963, 19.207], [1.45, 6.382, 19.13], [8.818, 3.873, 13.574], [5.32, 10.4, 17.126], [6.718, 10.32, 21.007], [8.471, 9.998, 22.818], [6.536, 2.605, 18.776], [3.218, 5.064, 21.008], [2.077, 7.88, 14.125], [6.772, 7.739, 18.498], [10.215, 10.319, 20.996], [3.454, 1.239, 17.087], [3.213, 2.343, 20.812], [6.096, 8.515, 16.608], [4.968, 0.934, 21.298], [10.218, 8.846, 22.386], [1.466, 0.931, 21.285], [10.207, 2.347, 20.806], [0.222, 1.051, 16.923], [1.155, 3.608, 18.382], [8.408, 6.377, 19.066], [8.466, 2.305, 22.77], [4.968, 6.182, 21.297], [4.416, 5.241, 15.079], [3.22, 8.845, 22.39], [6.728, 7.598, 20.812], [3.222, 7.591, 20.808], [3.22, 10.316, 21.0], [4.962, 4.743, 22.828], [3.262, 6.406, 17.251], [3.666, 9.336, 17.802], [1.468, 7.55, 22.756], [4.933, 1.303, 19.144], [1.618, 5.218, 17.251], [8.348, 4.875, 17.405], [8.478, 7.554, 22.768], [6.717, 5.07, 21.014], [6.668, 3.725, 16.958], [8.466, 0.938, 21.292], [1.467, 6.177, 21.29], [4.938, 5.119, 17.046], [4.961, 2.3, 22.774], [8.424, 3.598, 18.978], [4.973, 7.55, 22.766], [8.467, 4.748, 22.825], [10.217, 5.064, 21.004], [5.004, 6.76, 19.049], [6.723, 8.848, 22.396], [10.214, 3.594, 22.396], [1.469, 9.991, 22.811], [4.729, 9.193, 12.444], [7.545, 2.29, 14.785], [5.54, 0.43, 15.213], [6.385, 0.77, 12.847], [10.179, 2.014, 15.85], [6.936, 1.278, 17.271], [1.809, 9.941, 12.411], [2.578, 3.294, 13.828], [7.611, 2.415, 16.341], [4.898, 0.121, 12.491], [5.082, 2.732, 13.965], [4.864, 3.853, 18.741], [7.89, 10.224, 18.542], [0.246, 5.323, 10.082], [3.791, 2.434, 13.296], [3.025, 4.421, 14.992], [9.474, 6.302, 15.533], [0.361, 3.199, 9.613], [1.362, 6.604, 14.401], [4.826, 6.274, 13.976], [10.165, 6.151, 17.104], [8.511, 7.735, 15.503], [6.873, 7.528, 15.634], [10.322, 6.759, 14.299]]}, "structure_after_r2SCAN": {"cell_angstrom": [10.5, 10.5, 28.0], "elements": "Si O Si O O O O O O Si O O O O Si Si O Si O Si O O O O Si O Si Si O O Si O O Si Si Si O O O Si O Si O O O Si Si Si Si O O O O O O O O O O O Si Si O O Si O O Si O O O O O O O Hf Hf O O Hf O O O Hf O O Hf O Hf O O Hf O Hf O O Hf Hf O O Hf O O Hf O O O O Hf Hf Hf O O O O O Hf O Hf O O O O O O O O Hf Hf O O O Hf Hf Hf O O O O O O Hf Hf O O O O O Be O O O Be Be O O Be Be Be Be Be Be Be Be O O Be O", "tags": "000101000011010100011110011110011111011001010010000110010001110111100011112121111121212121212111112212112121222211122122222112111221221212221222111111111111111111111111", "positions_angstrom": [[9.522, 5.212, 6.394], [1.116, 10.161, 7.605], [8.882, 2.516, 6.387], [10.19, 9.542, 9.771], [2.77, 6.05, 5.562], [8.406, 2.61, 12.05], [8.828, 3.955, 5.61], [6.67, 3.954, 8.96], [2.35, 8.626, 5.68], [1.227, 9.735, 6.015], [10.493, 9.485, 13.932], [6.455, 7.035, 14.056], [7.623, 1.512, 6.12], [4.365, 8.164, 10.136], [9.323, 7.994, 6.334], [3.174, 4.487, 9.156], [2.025, 3.406, 5.299], [4.542, 7.228, 8.845], [2.175, 1.933, 7.35], [2.431, 0.786, 11.455], [8.504, 8.134, 12.707], [0.507, 1.796, 9.202], [1.451, 2.029, 11.882], [5.944, 7.46, 8.026], [6.15, 8.318, 6.646], [3.864, 1.258, 12.193], [9.539, 8.205, 13.924], [9.823, 7.942, 9.439], [2.604, 0.547, 9.845], [8.635, 5.38, 7.762], [1.447, 2.0, 5.893], [8.025, 5.495, 12.549], [6.133, 2.185, 10.749], [7.361, 6.96, 12.643], [7.379, 1.536, 11.519], [1.215, 3.092, 13.089], [1.71, 0.561, 5.172], [4.12, 3.181, 9.492], [3.348, 4.015, 16.645], [3.375, 7.465, 6.13], [9.518, 6.581, 5.552], [6.292, 1.775, 14.148], [7.717, 8.217, 6.226], [4.151, 5.747, 9.478], [3.365, 7.484, 7.755], [2.111, 4.739, 6.275], [1.66, 9.447, 13.786], [8.258, 4.146, 8.737], [6.875, 0.624, 7.286], [3.033, 4.495, 7.571], [9.944, 7.774, 7.84], [2.188, 10.408, 14.984], [0.308, 4.319, 12.538], [5.924, 9.937, 6.738], [8.842, 2.826, 7.985], [8.026, 0.329, 10.726], [4.935, 7.755, 5.675], [0.576, 4.932, 6.774], [10.242, 9.147, 5.646], [0.054, 6.779, 10.218], [8.586, 9.883, 9.574], [5.662, 2.718, 9.318], [5.98, 1.523, 8.279], [8.21, 8.285, 9.68], [4.868, 7.852, 11.665], [9.581, 4.218, 9.834], [6.395, 7.284, 11.423], [1.67, 0.915, 8.502], [10.326, 1.927, 6.015], [8.086, 10.448, 8.132], [1.618, 4.385, 9.789], [4.213, 6.697, 12.584], [8.913, 9.048, 18.109], [8.92, 5.062, 15.178], [1.661, 4.911, 22.607], [2.08, 10.598, 16.924], [8.666, 6.356, 21.076], [0.189, 2.581, 14.267], [6.953, 6.367, 16.787], [10.334, 7.746, 18.445], [1.88, 5.432, 15.043], [1.412, 8.86, 17.855], [6.91, 2.52, 20.601], [10.31, 2.369, 18.4], [1.655, 2.468, 22.544], [6.639, 9.839, 18.516], [3.41, 3.764, 22.183], [9.34, 2.987, 16.583], [6.911, 3.77, 22.187], [1.734, 1.287, 18.904], [5.164, 10.162, 22.603], [3.376, 2.679, 18.363], [10.408, 7.763, 20.586], [3.301, 7.855, 18.502], [8.732, 1.112, 18.999], [1.634, 6.535, 18.916], [8.973, 3.998, 13.362], [5.497, 10.539, 16.949], [6.914, 10.49, 20.79], [8.667, 10.168, 22.601], [6.731, 2.743, 18.563], [3.414, 5.234, 20.791], [2.233, 7.992, 14.064], [6.97, 7.895, 18.288], [10.411, 10.49, 20.78], [3.623, 1.392, 16.9], [3.409, 2.513, 20.595], [6.287, 8.666, 16.404], [5.164, 1.105, 21.081], [10.414, 9.017, 22.169], [1.662, 1.102, 21.068], [10.403, 2.517, 20.589], [0.391, 1.201, 16.732], [1.329, 3.762, 18.191], [8.604, 6.533, 18.852], [8.662, 2.475, 22.553], [5.164, 6.353, 21.08], [4.592, 5.332, 14.922], [3.416, 9.016, 22.173], [6.924, 7.768, 20.594], [3.418, 7.762, 20.591], [3.416, 10.486, 20.783], [5.158, 4.914, 22.611], [3.448, 6.542, 17.052], [3.847, 9.486, 17.604], [1.664, 7.72, 22.539], [5.13, 1.444, 18.934], [1.797, 5.362, 17.045], [8.531, 5.023, 17.186], [8.674, 7.724, 22.552], [6.913, 5.241, 20.798], [6.855, 3.868, 16.766], [8.662, 1.109, 21.075], [1.663, 6.348, 21.072], [5.123, 5.26, 16.861], [5.157, 2.471, 22.557], [8.612, 3.756, 18.778], [5.169, 7.721, 22.55], [8.664, 4.919, 22.608], [10.413, 5.235, 20.787], [5.2, 6.916, 18.846], [6.919, 9.018, 22.179], [10.41, 3.764, 22.179], [1.665, 10.162, 22.594], [4.874, 9.27, 12.388], [7.704, 2.455, 14.608], [5.643, 0.653, 15.078], [6.54, 0.836, 12.775], [10.329, 2.155, 15.668], [7.14, 1.42, 17.071], [1.957, 9.985, 12.28], [2.741, 3.41, 13.659], [7.789, 2.566, 16.15], [5.041, 0.199, 12.433], [5.259, 2.903, 13.734], [5.048, 3.993, 18.539], [8.098, 10.376, 18.304], [0.252, 5.307, 10.146], [3.951, 2.555, 13.117], [3.195, 4.525, 14.82], [9.649, 6.424, 15.304], [0.373, 3.204, 9.586], [1.512, 6.697, 14.194], [4.984, 6.371, 13.838], [10.354, 6.301, 16.871], [8.682, 7.823, 15.289], [7.045, 7.637, 15.444], [10.47, 6.849, 14.034]]}, "run_times": ["melt and quench of 2 cells with the learned potential PET-MAD, 64 runs (168 atoms): 2,757 to 4,748 s each on 4 vCPUs (AMD EPYC, Intel Xeon).", "r²SCAN relaxation, 128 runs (168 atoms): 110 to 756 s each on 16 vCPUs (AMD EPYC, Intel Xeon).", "HSE06 single point, 4 runs (168 atoms): 396 to 638 s each on 16 vCPUs (AMD EPYC, Intel Xeon)."]}